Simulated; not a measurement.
{"material": "Rh(001) on SnO₂(100) (rutile structure)", "family": "metal films on oxides and halides", "design": {"metal": "Rh(001)", "substrate": "SnO2(100)"}, "interface": "Rh(001) on SnO₂(100) (rutile structure)", "metal_structure": "fcc", "model": "A clean film on a clean face, at 0 K. It is strained to a common cell with at least six of its atoms to a layer, and never to a smaller one or a multiple of that, even where the two lattices match, so it usually meets the face at many different sites. The work of adhesion is the work to part them, or twice the metal's surface energy if that is less. The contact angle follows from it by the Young–Dupré equation.", "method": "r²SCAN+rVV10 with PAW at 450 eV, in the DFT code. The learned potential PET-MAD searched for the face's reconstruction and the film's placing, and DFT relaxed the lowest that it found, with the ceramic's lower half held and the film's outer layers rigid. There is no dipole correction. Each material's crystal and surface energy, and an insulator's band edges, were calculated once beforehand, and aren't among this design's timed runs.", "check_against_measurements": {"summary": "The work of adhesion was compared with published wetting, mostly read at second hand (Harding 1970, Ogino 1973, Li 1992, Gladkikh 2015, and others). Nearly all is of liquid drops, whose works were divided by 0.78, the median ratio of the liquids' measured tensions to the calculated surface energies. On 46 pairs, changes were 0.73 J/m² off, against 0.84 for predicting none, but changes of substrate alone were no better than predicting none, and Fe, Co and Ni on silica came out about 1 J/m² too low. So the least change is supported only for a change of metal. A single contact angle, fitted to all pairs, does better, at 0.60. Pairs that reacted in the laboratory were left out, though some are allowed here, such as Ti on MgO. The angle was not scored, and the height and the barrier are unchecked. Three pairs that were found later, on Y₂O₃ and BaTiO₃, were missed by 0.4 to 0.6 J/m², and leave those figures nearly as they are. Only 16 of the listed crystals were compared, so the rest are unchecked, as are films of Sb, Bi and compounds.", "properties": {"work of adhesion": {"bar": "missed, with an error in a change of 0.73 J/m² where at most 0.45 was allowed, and 73% of signs right where 80% were needed", "least_change_taken_as_resolved": "0.8 J/m²"}}, "failed": {"a work of adhesion's change between two substrates": "an error in a change of 0.68 J/m², against a bar of 0.45 and 0.60 for predicting no change"}}, "warnings": ["A barrier below about 1 eV may be no barrier at all, since r²SCAN's Fermi level stops near its own conduction edge, which lies up to 0.8 eV below HSE06's."], "work_of_adhesion_J_per_m2": 2.22, "work_to_part_J_per_m2": 2.22, "work_to_part_before_sides_relax_J_per_m2": 3.69, "work_to_part_by_PET_MAD_J_per_m2": 1.48, "given_back_as_sides_relax_J_per_m2": {"film": 0.08, "ceramic": 1.39}, "contact_angle_degrees": 106, "metal_surface_energy_J_per_m2": 3.08, "ceramic_surface_energy_mean_of_both_faces_J_per_m2": 1.69, "first_layer_above_highest_ceramic_atom_angstrom": 1.57, "first_layer_to_nearest_ceramic_atom": {"Rh–O": {"least_angstrom": 1.97, "mean_angstrom": 2.35, "film_atoms": 13, "film_atoms_near_the_least": 9, "near_means_within_angstrom": 0.35}, "Rh–Sn": {"least_angstrom": 2.63, "mean_angstrom": 2.96, "film_atoms": 13, "film_atoms_near_the_least": 7, "near_means_within_angstrom": 0.35}}, "in_the_top_angstrom_of_a_cell_of_the_bare_face": "1 O", "area_angstrom2": 91.0, "film_principal_strains": [-0.0068, -0.0172], "angle_as_laid_between_film_shortest_in_plane_bond_and_face_shortest_repeat_degrees": 33.4, "k_mesh": [3, 3, 1], "electron_barrier_with_HSE06_edges_eV": 0.15, "ceramic_HSE06_gap_on_its_mesh_eV": 2.92, "barrier_range_over_the_middle_atoms_eV": 0.16, "barrier_definition": "The bulk's HSE06 conduction edge, lined up on the electrostatic potential at the slab's middle atoms, less the slab's r²SCAN+rVV10 Fermi level. The range is the span of those atoms' line-ups. That span is between single sites of a thin, relaxed slab, and isn't the mean's error. In 173 test designs the innermost atoms alone moved the mean by at most about 0.25 eV.", "bulk_HSE06_and_r2SCAN_edges_seconds_on_16_CPUs": 33, "structure_relaxed_by_PET_MAD": {"cell_angstrom": [[-9.492, 0.0, 0.0], [0.0, -9.592, 0.0], [0.0, 0.0, 27.446]], "elements": ["O", "O", "O", "O", "O", "O", "Sn", "Sn", "Sn", "Sn", "Sn", "Sn", "O", "O", "O", "O", "O", "O", "O", "O", "O", "O", "O", "O", "Sn", "Sn", "Sn", "Sn", "Sn", "Sn", "O", "O", "O", "O", "O", "O", "O", "O", "O", "O", "O", "O", "Sn", "Sn", "Sn", "Sn", "Sn", "Sn", "O", "O", "O", "O", "O", "O", "O", "O", "O", "O", "O", "O", "Sn", "Sn", "Sn", "Sn", "Sn", "Sn", "O", "O", "O", "O", "O", "O", "Rh", "Rh", "Rh", "Rh", "Rh", "Rh", "Rh", "Rh", "Rh", "Rh", "Rh", "Rh", "Rh", "Rh", "Rh", "Rh", "Rh", "Rh", "Rh", "Rh", "Rh", "Rh", "Rh", "Rh", "Rh", "Rh", "Rh", "Rh", "Rh", "Rh", "Rh", "Rh", "Rh", "Rh", "Rh", "Rh", "Rh", "Rh", "Rh", "Rh", "Rh", "Rh", "Rh", "Rh", "Rh", "Rh", "Rh", "Rh", "Rh", "Rh", "Rh", "Rh"], "positions_angstrom": [[-4.074, -4.796, 5.5], [-8.82, -4.796, 5.5], [-4.074, -1.598, 5.5], [-8.82, -1.598, 5.5], [-4.074, -7.993, 5.5], [-8.82, -7.993, 5.5], [-9.429, -6.394, 6.531], [-4.683, -6.394, 6.531], [-9.429, -3.197, 6.531], [-4.683, -3.197, 6.531], [-9.429, -9.592, 6.531], [-4.683, -9.592, 6.531], [-1.045, -4.796, 7.392], [-5.791, -4.796, 7.392], [-1.045, -1.598, 7.392], [-5.791, -1.598, 7.392], [-1.045, -7.993, 7.392], [-5.791, -7.993, 7.392], [-3.343, -6.395, 8.046], [-8.089, -6.395, 8.046], [-3.343, -3.197, 8.046], [-8.089, -3.197, 8.046], [-3.343, -9.592, 8.046], [-8.089, -9.592, 8.046], [-2.374, -4.796, 8.936], [-7.12, -4.796, 8.936], [-2.374, -1.599, 8.936], [-7.12, -1.599, 8.936], [-2.374, -7.994, 8.936], [-7.12, -7.994, 8.936], [-1.451, -6.395, 9.857], [-6.197, -6.395, 9.857], [-1.451, -3.197, 9.857], [-6.197, -3.197, 9.857], [-1.451, 0.0, 9.857], [-6.197, 0.0, 9.857], [-3.792, -4.794, 10.449], [-8.573, -4.798, 10.441], [-3.796, -1.597, 10.448], [-8.541, -1.609, 10.445], [-3.809, -7.99, 10.432], [-8.549, -7.982, 10.438], [-0.031, -6.386, 11.337], [-4.739, -6.399, 11.337], [-0.017, -3.213, 11.334], [-4.766, -3.191, 11.318], [0.011, 0.002, 11.311], [-4.768, 0.002, 11.312], [-0.955, -4.796, 12.339], [-5.698, -4.795, 12.198], [-0.958, -1.608, 12.184], [-5.712, -1.586, 12.223], [-0.956, -7.995, 12.204], [-5.703, -8.006, 12.224], [-3.245, -6.404, 12.84], [-8.051, -6.372, 12.803], [-3.312, -3.181, 12.823], [-8.096, -3.209, 12.859], [-3.349, -9.547, 12.826], [-8.015, -9.577, 12.819], [-2.441, -4.75, 13.801], [-7.072, -4.789, 13.723], [-2.386, -1.538, 13.626], [-7.115, -1.601, 13.742], [-2.29, -7.994, 13.757], [-7.119, -7.941, 13.703], [-0.736, -6.786, 14.673], [-5.828, -6.406, 14.356], [-1.286, -3.096, 14.661], [-5.889, -3.193, 14.383], [-1.12, -0.061, 14.342], [-5.793, -0.173, 14.66], [-11.265, -15.532, 16.146], [-12.684, -17.755, 16.266], [-10.497, -9.664, 16.303], [-12.015, -11.845, 16.171], [-13.407, -14.069, 16.251], [-14.88, -16.27, 16.257], [-16.39, -18.484, 16.15], [-14.132, -10.365, 16.19], [-15.597, -12.624, 16.34], [-17.094, -14.788, 16.303], [-9.03, -17.014, 16.124], [-17.76, -11.135, 16.226], [-9.712, -13.338, 16.236], [-9.42, -15.181, 18.144], [-10.868, -17.406, 18.149], [-8.669, -9.267, 18.103], [-10.136, -11.493, 18.152], [-11.594, -13.735, 18.122], [-13.055, -15.919, 18.116], [-14.527, -18.126, 18.141], [-12.347, -10.04, 18.113], [-13.768, -12.219, 18.128], [-15.244, -14.459, 18.171], [-16.73, -16.69, 18.098], [-15.978, -10.76, 18.146], [-17.456, -12.967, 18.145], [-11.23, -15.559, 20.052], [-12.691, -17.773, 20.052], [-10.5, -9.656, 20.052], [-11.96, -11.87, 20.052], [-13.421, -14.083, 20.052], [-14.881, -16.297, 20.052], [-16.341, -18.511, 20.052], [-14.151, -10.394, 20.052], [-15.611, -12.608, 20.052], [-17.072, -14.821, 20.052], [-9.04, -17.035, 20.052], [-17.802, -11.132, 20.052], [-9.77, -13.346, 20.052], [-9.405, -15.19, 21.946], [-10.865, -17.404, 21.946], [-8.675, -9.287, 21.946], [-10.135, -11.501, 21.946], [-11.595, -13.714, 21.946], [-13.056, -15.928, 21.946], [-14.516, -18.142, 21.946], [-12.326, -10.025, 21.946], [-13.786, -12.239, 21.946], [-15.246, -14.452, 21.946], [-16.706, -16.666, 21.946], [-15.976, -10.763, 21.946], [-17.437, -12.977, 21.946]]}, "structure_relaxed_by_DFT": {"cell_angstrom": [[-9.492, 0.0, 0.0], [0.0, -9.592, 0.0], [0.0, 0.0, 27.446]], "elements": ["O", "O", "O", "O", "O", "O", "Sn", "Sn", "Sn", "Sn", "Sn", "Sn", "O", "O", "O", "O", "O", "O", "O", "O", "O", "O", "O", "O", "Sn", "Sn", "Sn", "Sn", "Sn", "Sn", "O", "O", "O", "O", "O", "O", "O", "O", "O", "O", "O", "O", "Sn", "Sn", "Sn", "Sn", "Sn", "Sn", "O", "O", "O", "O", "O", "O", "O", "O", "O", "O", "O", "O", "Sn", "Sn", "Sn", "Sn", "Sn", "Sn", "O", "O", "O", "O", "O", "O", "Rh", "Rh", "Rh", "Rh", "Rh", "Rh", "Rh", "Rh", "Rh", "Rh", "Rh", "Rh", "Rh", "Rh", "Rh", "Rh", "Rh", "Rh", "Rh", "Rh", "Rh", "Rh", "Rh", "Rh", "Rh", "Rh", "Rh", "Rh", "Rh", "Rh", "Rh", "Rh", "Rh", "Rh", "Rh", "Rh", "Rh", "Rh", "Rh", "Rh", "Rh", "Rh", "Rh", "Rh", "Rh", "Rh", "Rh", "Rh", "Rh", "Rh", "Rh", "Rh"], "positions_angstrom": [[-4.074, -4.796, 5.5], [-8.82, -4.796, 5.5], [-4.074, -1.598, 5.5], [-8.82, -1.598, 5.5], [-4.074, -7.993, 5.5], [-8.82, -7.993, 5.5], [-9.429, -6.394, 6.531], [-4.683, -6.394, 6.531], [-9.429, -3.197, 6.531], [-4.683, -3.197, 6.531], [-9.429, -9.592, 6.531], [-4.683, -9.592, 6.531], [-1.045, -4.796, 7.392], [-5.791, -4.796, 7.392], [-1.045, -1.598, 7.392], [-5.791, -1.598, 7.392], [-1.045, -7.993, 7.392], [-5.791, -7.993, 7.392], [-3.343, -6.395, 8.046], [-8.089, -6.395, 8.046], [-3.343, -3.197, 8.046], [-8.089, -3.197, 8.046], [-3.343, -9.592, 8.046], [-8.089, -9.592, 8.046], [-2.374, -4.796, 8.936], [-7.12, -4.796, 8.936], [-2.374, -1.599, 8.936], [-7.12, -1.599, 8.936], [-2.374, -7.994, 8.936], [-7.12, -7.994, 8.936], [-1.451, -6.395, 9.857], [-6.197, -6.395, 9.857], [-1.451, -3.197, 9.857], [-6.197, -3.197, 9.857], [-1.451, 0.0, 9.857], [-6.197, 0.0, 9.857], [-3.802, -4.793, 10.413], [-8.584, -4.799, 10.408], [-3.807, -1.596, 10.413], [-8.55, -1.608, 10.411], [-3.819, -7.992, 10.399], [-8.558, -7.983, 10.406], [-0.03, -6.387, 11.334], [-4.732, -6.399, 11.329], [-0.011, -3.212, 11.327], [-4.76, -3.191, 11.312], [0.017, 0.003, 11.309], [-4.765, 0.003, 11.309], [-0.953, -4.796, 12.318], [-5.702, -4.796, 12.16], [-0.968, -1.608, 12.146], [-5.716, -1.587, 12.192], [-0.964, -7.996, 12.175], [-5.704, -8.002, 12.201], [-3.243, -6.397, 12.808], [-8.047, -6.37, 12.771], [-3.306, -3.181, 12.792], [-8.089, -3.199, 12.83], [-3.343, -9.55, 12.796], [-8.012, -9.581, 12.795], [-2.442, -4.749, 13.788], [-7.072, -4.781, 13.697], [-2.376, -1.537, 13.605], [-7.106, -1.604, 13.742], [-2.298, -7.996, 13.75], [-7.122, -7.942, 13.685], [-0.712, -6.765, 14.62], [-5.842, -6.395, 14.321], [-1.267, -3.104, 14.609], [-5.834, -3.204, 14.322], [-1.093, -0.06, 14.282], [-5.768, -0.145, 14.598], [-11.242, -15.546, 16.112], [-12.67, -17.76, 16.25], [-10.486, -9.662, 16.247], [-11.986, -11.853, 16.133], [-13.402, -14.065, 16.209], [-14.83, -16.286, 16.206], [-16.363, -18.498, 16.123], [-14.106, -10.368, 16.133], [-15.606, -12.622, 16.273], [-17.071, -14.79, 16.276], [-9.006, -17.006, 16.072], [-17.748, -11.131, 16.211], [-9.682, -13.341, 16.184], [-9.404, -15.176, 18.116], [-10.842, -17.402, 18.112], [-8.648, -9.261, 18.068], [-10.118, -11.484, 18.117], [-11.574, -13.725, 18.086], [-13.029, -15.909, 18.081], [-14.511, -18.124, 18.115], [-12.324, -10.035, 18.073], [-13.756, -12.221, 18.088], [-15.218, -14.453, 18.126], [-16.704, -16.683, 18.066], [-15.952, -10.756, 18.11], [-17.433, -12.959, 18.102], [-11.213, -15.555, 20.01], [-12.674, -17.768, 20.01], [-10.483, -9.652, 20.01], [-11.943, -11.865, 20.01], [-13.404, -14.079, 20.01], [-14.864, -16.293, 20.01], [-16.324, -18.506, 20.01], [-14.134, -10.39, 20.01], [-15.594, -12.603, 20.01], [-17.054, -14.817, 20.01], [-9.023, -17.03, 20.01], [-17.785, -11.128, 20.01], [-9.753, -13.341, 20.01], [-9.388, -15.186, 21.904], [-10.848, -17.4, 21.904], [-8.658, -9.283, 21.904], [-10.118, -11.496, 21.904], [-11.578, -13.71, 21.904], [-13.039, -15.924, 21.904], [-14.499, -18.137, 21.904], [-12.308, -10.021, 21.904], [-13.769, -12.234, 21.904], [-15.229, -14.448, 21.904], [-16.689, -16.662, 21.904], [-15.959, -10.759, 21.904], [-17.42, -12.972, 21.904]]}, "run_times": ["search of a film's placings with PET-MAD (124 atoms): 174 s on 16 vCPUs (AMD EPYC).", "r²SCAN+rVV10 relaxation of a slab, 5 runs (52 to 124 atoms): 35 to 500 s each on 16 vCPUs (AMD EPYC).", "r²SCAN+rVV10 levels of a slab (124 atoms): 110 s on 16 vCPUs (AMD EPYC)."]}